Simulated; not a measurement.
{"formula": "TiSn7O16", "space_group": "Immm", "property": "surface energy and band edges", "of": {"face": "(1 0 0)", "termination": "4 O, with TiSn7O8 at 1.31 Å beneath it as cut"}, "method": {"name": "r²SCAN on a slab, with HSE06 for the band edges that are marked so", "program": "dft", "known_error": "In our tests on ten faces, ionisation energies were on average 0.4 eV off in HSE06 and 0.8 in r²SCAN, and up to 1.1 and 1.7 too low (MgO), and seven faces' affinities 0.3 and 0.4 eV off on average, and up to 0.9 and 1.2; the surface energy is untested."}, "notes": ["The band edges are the crystal's own, and leave out the face's states in the gap.", "The cut breaks 7.0 Sn–O (2.04 to 2.05 Å) and 2.3 Ti–O (2.00 Å) bonds per nm², for the two new faces together.", "The slab is bare and stoichiometric. A learned potential (PET-OMat) chose its cut and starting positions, from which r²SCAN relaxed it, with its middle held. A reconstruction may have been missed.", "The values leave out spin–orbit coupling.", "The remaining notes are on the crystal's structure and ground state.", "The gap in r²SCAN is typically 20 to 30% too narrow, by our tests."], "caution": "Some of these results are doubtful; see the notes after them.", "structure": {"cell": {"a": 6.7, "b": 6.708, "c": 12.692}, "sites": [["Ti", "2a", 0, 0, 0], ["Sn", "2c", 0.5, 0.5, 0], ["Sn", "4i", 0, 0, 0.2474], ["Sn", "4j", 0.5, 0, 0.1236], ["Sn", "4j", 0.5, 0, 0.3757], ["O", "4e", 0.2988, 0, 0], ["O", "4f", 0.1955, 0.5, 0], ["O", "8l", 0, 0.1904, 0.1189], ["O", "8l", 0, 0.1944, 0.374], ["O", "8m", 0.3058, 0, 0.2499]], "relaxed_in": "r²SCAN", "starting_structure": "an ordered model of a disordered alloy, made by putting other elements into a structure from the Materials Project or the Crystallography Open Database and relaxing it with the learned potential PET-OMat", "slab": {"atoms": 144, "thickness_A": 20.1, "surface_cell": {"a": 6.71, "b": 12.69, "gamma": 90.0}}}, "values": {"surface_energy_J_per_m2": 1.31, "ionisation_energy_eV": 8.15, "electron_affinity_eV": 5.83, "ionisation_energy_hse06_eV": 9.05, "electron_affinity_hse06_eV": 5.66, "gap_at_face_eV": 1.44, "filled_surface_states_above_valence_top_eV": 0.57, "empty_surface_states_below_conduction_bottom_eV": 0.32, "tensile_surface_stress_averaged_over_directions_N_per_m": 0.7, "outer_atoms_move_out_from_slab_middle_A": {"O": {"least": -0.03, "greatest": 0.08}}}, "ground_state": {"method": "r²SCAN", "program": "dft", "energy_above_hull_meV_per_atom": 15, "magnetic_order": "none"}, "notes_on_the_results": {"notes": ["The surface stress isn't converged with thickness: a thinner slab gives 1.4 N/m."]}, "run_times": {"this_property": ["The learned potential PET-OMat, first guess at the structure, which DFT may not use (24 atoms): 8 s on 4 vCPUs (Intel Xeon).", "The learned potential PET-OMat, screening and relaxations of candidate slabs, 4 runs: from 81 s (at most 128 atoms, 1 face) to 4.8 min (at most 128 atoms, 12 faces) on 16 vCPUs (Intel Xeon), summing to 9.9 min.", "r²SCAN relaxation in a fixed cell, 6 runs (cell with vacuum): from 53 s (96 atoms, 6 k-points, 8 steps) to 1.9 min (144 atoms, 6 k-points, 7 steps) on 16 vCPUs, summing to 8.1 min.", "r²SCAN single point, 8 runs (cell with vacuum): from 14 s (72 atoms, 4 k-points) to 65 s (120 atoms, 9 k-points) on 16 vCPUs (AMD EPYC), summing to 5.5 min.", "r²SCAN single point, 5 runs: from 13 s (24 atoms, 54 k-points) to 52 s (96 atoms, 2 k-points, cell with vacuum) on 4 vCPUs (AMD EPYC), summing to 2.4 min.", "r²SCAN single point with band energies, 3 runs (cell with vacuum): from 1.9 min to 2.6 min (both of those: 144 atoms, 6 k-points, bands at 14 k-points) on 16 vCPUs, summing to 6.6 min.", "r²SCAN single point with band energies, 2 runs (24 atoms, bands at 1 k-point): 8 s (3×3×3 k-mesh) and 12 s (32 k-points) on 4 vCPUs (AMD EPYC).", "HSE06 single point (24 atoms, 32 k-points): 19 s on 16 vCPUs (AMD EPYC).", "HSE06 single point, 3 runs (cell with vacuum): from 14 min (72 atoms, 4 k-points) to 27 min (96 atoms, 2 k-points) on 16 vCPUs (AMD EPYC), summing to 58 min.", "Together these used 24 vCPU-hours.", "These runs were for 3 cuts of its faces together."]}}